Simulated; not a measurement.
{"formula": "Sm6Co2Ga", "space_group": "Immm", "property": "magnetic moments under pressure", "method": {"name": "r²SCAN, from cells of slightly less and more volume with the shape and atoms relaxed, at 0 K", "program": "our DFT code", "known_error": "In our tests of r²SCAN on three strongly magnetic metals, the net moment's fall with pressure was within 12% of the measured one in two of them, but three times too small in YFe₂, and in 29 crystals whose d ln m/d ln V was 1 or more, another meta-GGA found no magnetic order in half, and typically differed by a factor of two in the rest; none of those tests used our PAW files with 4f in the core."}, "notes": ["The remaining notes are on the crystal's structure and ground state.", "Sm is calculated as trivalent, with its 4f electrons held in the core, so their moment and levels are left out. Its PAW file is pslibrary's, regenerated with an added f projector that was set by agreement with VASP.", "r²SCAN puts the magnetic metals Cr, Fe and Co too low in energy beside many of their compounds, so one that has been made can seem unstable, most of all where that element is among its competing phases.", "r²SCAN can give a metal moments that are too large, or that the real one lacks, and can choose the wrong order."], "structure": {"cell": {"a": 9.388, "b": 9.897, "c": 10.009}, "sites": [["Sm", "8l", 0, 0.306, 0.2383], ["Sm", "8m", 0.1866, 0, 0.1718], ["Sm", "8n", 0.28, 0.3221, 0], ["Co", "4g", 0, 0.1681, 0], ["Co", "4i", 0, 0, 0.3896], ["Ga", "2b", 0, 0.5, 0.5], ["Ga", "2d", 0.5, 0, 0.5]], "relaxed_in": "r²SCAN", "starting_structure": "a calculated one from the Materials Project"}, "values": {"log_moment_slope_with_log_volume": 4.09, "hydrostatic_bulk_modulus_GPa": 49.5}, "ground_state": {"method": "r²SCAN", "program": "our DFT code", "energy_above_hull_meV_per_atom": 25, "magnetic_order_without_4f_moments": "antiferromagnetic"}, "notes_on_the_results": {"notes": ["With 2% less and more volume (steps of 0.02 in ln V), and the shape and atoms relaxed, in the same magnetic order, the pressure changes by +1.03 and −0.95 GPa, which is a bulk modulus of 49.5 GPa. Each 1% of volume changes a by 0.29%, b by 0.36% and c by 0.34%.", "The integral of the spin density's size, which is 0.48 μB per atom, changes by −8.33% when squeezed and by +8.02% when stretched, so d ln m/d ln V is 4.09."]}, "run_times": {"this_property": ["Our DFT code, r²SCAN relaxation in a fixed cell, 8 runs (36 atoms, 96 k-points, spin-polarised): from 3.7 min (3 steps) to 9.3 min (5 steps) on 16 vCPUs (AMD EPYC), summing to 45 min."]}}